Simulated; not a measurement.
{"formula": "LaCoN3", "space_group": "P-1", "property": "phonon spectrum", "method": {"name": "harmonic phonons by finite displacements in r²SCAN", "program": "The DFT code for the forces and phonopy 4.13 for the dynamical matrices, with our own scripts for the force constants, their interpolation and the sums", "known_error": "In our tests of r²SCAN on magnetic insulators, mostly with a U, the highest optical frequency at Γ, without any longitudinal shift, was typically 1% from the measured one and at worst 35% (17 crystals), and the entropy, which lacks the spins' part, up to 22% too low (4). Those tests had phonopy's usual interpolation, and not this one, which hasn't been tested against measurement. It's least sure for the softest sound waves, which it can make too stiff or too soft, and so for the displacements, above all in layers, chains or molecules."}, "notes": ["The force constants are from frozen waves at 8 distinct wavevectors, on a superlattice that is at least 8 Å across. One further wave was calculated apart, and the interpolation doesn't use it.", "The LO–TO splitting is from Born charges and ε∞ found by perturbation theory with PBEsol+U, on the crystal as relaxed in PBEsol+U, with a U of 3.32 eV on Co, so the longitudinal modes and the highest frequency are less sure than the rest.", "The optical frequencies at Γ are without the shift of the longitudinal modes.", "On a superlattice under 10 Å across the displacements may be off by 5% or more, since it has few of the long waves on which they rest.", "The sums over the modes are given whether or not the crystal survives to each temperature, and leave out anharmonicity, thermal expansion and the spins' part.", "An instability between the calculated wavevectors could be missed, as could a weak one to a uniform strain.", "The Debye temperature is that of a Debye spectrum with the same mean frequency, and can lie far from the usual one, which rests on the sound waves.", "Wavevectors q are in the reciprocal axes of the conventional cell.", "The remaining notes are on the crystal's structure and ground state.", "r²SCAN can choose the wrong magnetic order, or give one to a crystal that really has none.", "r²SCAN puts the magnetic metals Cr, Fe and Co too low in energy beside many of their compounds, so this crystal's energy above the hull may be too high."], "caution": "The crystal's structure or ground state is in some doubt; see the notes after the results.", "values": {"has_imaginary_modes": false, "highest_frequency_cm-1": 1827, "optical_frequencies_at_gamma_cm-1": [66, 100, 108, 114, 132, 142, 155, 176, 190, 191, 200, 204, 252, 286, 372, 449, 489, 496, 505, 520, 546, 579, 634, 675, 694, 1739, 1809], "highest_longitudinal_frequency_at_gamma_cm-1": 1827, "frequencies_at_zone_boundary_cm-1": {"q = (0, 0, 1/2)": [29, 38, 61, 85, 91, 111, 114, 127, 154, 155, 176, 183, 196, 202, 209, 251, 282, 375, 452, 492, 494, 498, 520, 546, 580, 621, 677, 706, 1805, 1813], "q = (0, 1/2, 0)": [35, 68, 74, 99, 105, 124, 128, 133, 144, 157, 172, 172, 189, 200, 214, 241, 314, 363, 449, 490, 492, 508, 530, 536, 614, 622, 680, 697, 1788, 1793], "q = (1/2, 1/2, 1/2)": [40, 68, 69, 101, 110, 115, 130, 136, 145, 149, 178, 182, 184, 196, 211, 250, 356, 365, 446, 489, 500, 509, 533, 536, 590, 626, 678, 690, 1753, 1801], "q = (1/2, 1/2, 0)": [42, 76, 91, 100, 105, 115, 124, 125, 138, 152, 170, 186, 206, 206, 211, 245, 346, 366, 451, 489, 497, 508, 527, 533, 592, 616, 676, 701, 1782, 1788], "q = (0, 1/2, 1/2)": [60, 67, 78, 96, 101, 110, 126, 127, 142, 158, 159, 186, 192, 201, 206, 247, 311, 362, 453, 490, 491, 512, 531, 540, 613, 622, 674, 698, 1761, 1817], "q = (1/2, 0, 1/2)": [62, 82, 90, 100, 110, 116, 123, 133, 141, 170, 178, 186, 188, 198, 207, 236, 308, 400, 447, 487, 495, 501, 524, 548, 592, 609, 676, 697, 1759, 1795], "q = (1/2, 0, 0)": [71, 82, 92, 98, 110, 124, 132, 136, 146, 161, 167, 178, 180, 198, 199, 249, 308, 396, 453, 486, 498, 504, 523, 556, 587, 614, 677, 691, 1775, 1776]}, "dispersion_cm-1": {"(ζ, 0, 0)": {"ζ = 0": [0, 0, 0, 66, 100, 114, 127, 134, 142, 155, 176, 191, 196, 204, 211, 252, 286, 404, 449, 489, 498, 506, 529, 546, 582, 634, 675, 694, 1752, 1809], "ζ = 1/4*": [42, 54, 73, 88, 101, 124, 131, 136, 146, 154, 175, 182, 194, 199, 206, 250, 295, 401, 459, 489, 496, 506, 519, 552, 581, 626, 675, 693, 1758, 1798], "ζ = 1/2": [71, 82, 92, 98, 110, 124, 132, 136, 146, 161, 167, 178, 180, 198, 199, 249, 308, 396, 453, 486, 498, 504, 523, 556, 587, 614, 677, 691, 1775, 1776]}, "(0, ζ, 0)": {"ζ = 0": [0, 0, 0, 66, 100, 112, 114, 142, 148, 161, 176, 191, 198, 204, 230, 252, 286, 372, 449, 489, 496, 518, 522, 546, 603, 634, 676, 694, 1772, 1809], "ζ = 1/4*": [24, 45, 69, 81, 97, 114, 124, 136, 144, 156, 177, 183, 185, 216, 220, 245, 299, 368, 451, 490, 494, 513, 524, 542, 606, 630, 678, 695, 1777, 1803], "ζ = 1/2": [35, 68, 74, 99, 105, 124, 128, 133, 144, 157, 172, 172, 189, 200, 214, 241, 314, 363, 449, 490, 492, 508, 530, 536, 614, 622, 680, 697, 1788, 1793]}, "(0, 0, ζ)": {"ζ = 0": [0, 0, 0, 66, 100, 108, 114, 132, 142, 176, 180, 191, 191, 204, 206, 252, 286, 375, 449, 489, 496, 505, 522, 546, 580, 634, 677, 694, 1809, 1810], "ζ = 1/4*": [19, 25, 57, 64, 97, 110, 114, 130, 139, 172, 180, 186, 190, 205, 210, 251, 284, 375, 452, 490, 496, 501, 520, 546, 579, 627, 677, 701, 1806, 1813], "ζ = 1/2": [29, 38, 61, 85, 91, 111, 114, 127, 154, 155, 176, 183, 196, 202, 209, 251, 282, 375, 452, 492, 494, 498, 520, 546, 580, 621, 677, 706, 1805, 1813]}}, "density_of_states": {"bin_width_cm-1": 100, "percent_of_modes": [14, 31, 9, 6, 10, 12, 10, 1, 0, 0, 0, 0, 0, 0, 0, 0, 0, 5, 2]}, "mean_frequency_cm-1": 404, "mean_frequency_by_element_cm-1": {"La": 115, "Co": 257, "N": 550}, "debye_temperature_of_the_mean_frequency_K": 775, "widest_gap_cm-1": 1033, "branch_groups": [{"branches": 16, "range_cm-1": [0, 252], "kinetic_energy_percent": {"La": 37, "N": 34, "Co": 29}}, {"branches": 2, "range_cm-1": [282, 418], "kinetic_energy_percent": {"N": 94}}, {"branches": 1, "range_cm-1": [446, 464], "kinetic_energy_percent": {"N": 86, "Co": 13}}, {"branches": 5, "range_cm-1": [486, 556], "kinetic_energy_percent": {"N": 93}}, {"branches": 2, "range_cm-1": [576, 634], "kinetic_energy_percent": {"N": 87, "Co": 13}}, {"branches": 1, "range_cm-1": [673, 680], "kinetic_energy_percent": {"N": 69, "Co": 31}}, {"branches": 1, "range_cm-1": [689, 706], "kinetic_energy_percent": {"N": 68, "Co": 32}}, {"branches": 2, "range_cm-1": [1739, 1827], "kinetic_energy_percent": {"N": 100}}], "zero_point_energy_meV_per_atom": 75.2, "vibrational_free_energy_meV_per_atom": {"50 K": 75, "100 K": 72, "200 K": 60, "298 K": 40, "600 K": -58, "1000 K": -240}, "vibrational_entropy_J_per_K_mol_atoms": {"50 K": 2.4, "100 K": 7.5, "200 K": 16.3, "298 K": 23.2, "600 K": 37.7, "1000 K": 49.5}, "isochoric_heat_capacity_J_per_K_mol_atoms": {"50 K": 4.7, "100 K": 9.9, "200 K": 15.7, "298 K": 18.8, "600 K": 22.3, "1000 K": 23.7}, "isochoric_specific_heat_at_298_K_J_per_g_K": 0.391, "mean_on_site_force_constant_N_per_m": {"La": 132, "Co": 372, "N": 433}, "rms_displacement_along_one_axis_at_298_K_Å": {"La": 0.092, "Co": 0.097, "N": 0.113}, "rms_displacement_along_one_axis_at_0_K_Å": {"La": 0.036, "Co": 0.044, "N": 0.064}, "rms_displacement_by_axis_at_298_K_Å": {"La": {"a": 0.088, "b": 0.098, "c": 0.09}, "Co": {"a": 0.108, "b": 0.084, "c": 0.099}, "N": {"a": 0.126, "b": 0.104, "c": 0.105}}}, "structure": {"cell": {"a": 4.215, "b": 5.41, "c": 7.011, "alpha": 85.77, "beta": 89.04, "gamma": 75.26}, "sites": [["La", "2i", 0.2048, 0.0866, 0.208], ["Co", "2i", 0.3887, 0.4502, 0.8678], ["N", "2i", 0.1789, 0.2005, 0.5727], ["N", "2i", 0.2523, 0.3267, 0.6866], ["N", "2i", 0.3356, 0.7741, 0.9533]], "relaxed_in": "r²SCAN", "starting_structure": "a calculated one from the Alexandria database"}, "ground_state": {"method": "r²SCAN", "program": "dft", "energy_above_hull_meV_per_atom": 36, "magnetic_order": "antiferromagnetic"}, "notes_on_the_results": {"notes": ["For the interpolation, each force constant, apart from the dipoles' part, which is summed by Ewald's method, is shared among its pair's periodic images, with weights that fall as the seventh power of their distance, and the shares are then adjusted to meet Born and Huang's conditions of rotational invariance and zero stress. That leaves the modes at the superlattice's own wavevectors as they were calculated.", "Calculated apart, the lowest mode is 29 cm⁻¹ at q = (1/6, 0, 0), where the interpolation gives 27.", "The zone's boundary is listed only where a wave doubles the cell. The softest mode there has 64% of its kinetic energy on La and 26% on Co.", "The forces are those of its calculated antiferromagnetic order at 0 K.", "The dispersion's lines are in the reciprocal axes of the conventional cell, and run from Γ up to the wave that doubles the primitive cell. A point with * is interpolated, which is least sure for the lowest branches, and can make a real mode imaginary, or an imaginary one real. At ζ = 0 the longitudinal modes have their shift for that direction. On a superlattice under 10 Å across, a low mode with * can be off by half or more, as one was in our test of HfVGe.", "The remaining notes are on the crystal's structure and ground state.", "Where a spin is spread over several atoms, as here, the gap in r²SCAN was typically about half of HSE06's in our tests."]}, "run_times": {"this_property": ["r²SCAN single point, 146 runs (spin-polarised): from 49 s (20 atoms, 192 k-points) to 6.8 min (40 atoms, 96 k-points) on 16 vCPUs, summing to 6.4 h.", "r²SCAN single point, 15 runs (120 atoms, 32 k-points, spin-polarised): 4.8 to 18 min each on 32 vCPUs, summing to 98 min.", "PBEsol+U single point, 4 runs (20 atoms, spin-polarised): from 17 s (24 k-points, light settings) to 24 s (36 k-points) on 4 vCPUs (AMD EPYC), summing to 85 s.", "PBEsol+U single point, 2 runs (20 atoms, spin-polarised): 25 s (144 k-points) and 27 s (192 k-points) on 16 vCPUs (AMD EPYC).", "PBEsol+U search for the lowest filling of the orbitals, 2 runs (20 atoms, 8 k-points, spin-polarised, light settings): 14 to 20 s each on 4 vCPUs (AMD EPYC).", "PBEsol+U relaxation (20 atoms, 60 k-points, spin-polarised, 10 steps): 41 s on 16 vCPUs (AMD EPYC).", "PBEsol+U single point with band energies, 3 runs (20 atoms, 144 k-points, spin-polarised): from 27 s (bands at 30 k-points) to 48 s (bands at 236 k-points) on 16 vCPUs (AMD EPYC), summing to 1.9 min.", "PBEsol+U DFPT permittivity and Born charges with their ground state (20 atoms, 90 k-points, further k-points of its own for the field's response, spin-polarised): 2.5 min on 16 vCPUs (AMD EPYC).", "phonopy, phonon spectrum and thermal properties from given force constants (10 atoms): 4 s on 4 vCPUs (Intel Xeon).", "phonopy, phonon spectrum and thermal properties from given force constants (10 atoms): 49 s on 1 vCPU (Intel Xeon).", "phonopy, phonon density of states from given force constants (10 atoms): 19 s on 1 vCPU (Intel Xeon).", "phonopy, phonon dispersion from given force constants (10 atoms): 1 s on 1 vCPU (Intel Xeon).", "Together these used 156 vCPU-hours."]}}